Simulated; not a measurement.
{"formula": "Sc2Se3", "space_group": "Fddd", "property": "band gap", "method": {"name": "HSE06, without phonons or spin–orbit coupling, but for the values that name the coupling", "program": "dft", "known_error": "In our tests on 150 semiconductors to which it gave 1 to 4 eV, HSE06 missed the measured gap by 0.3 eV on average, and was up to about 1 eV too narrow in ionic ones."}, "notes": ["The change that spin–orbit coupling makes to the gap is from HSE06 made self-consistent with it.", "In our tests on 16 gaps under 4 eV, HSE06 with the coupling was 0.2 eV narrower than measured on average, and it can be 1 eV narrower in an ionic crystal.", "Coordinates of k are in the reciprocal axes of the conventional cell."], "values": {"band_gap_eV": 1.46, "gap_type": "indirect, but nearly direct", "valence_top_at": "Γ", "conduction_bottom_at": "zone-boundary point k = (0, 1, 0)", "least_direct_gap_eV": 1.47, "least_direct_gap_at": "Γ", "band_gap_with_spin_orbit_eV": 1.3, "least_direct_gap_with_spin_orbit_eV": 1.31}, "measured": ["Measured: band gap 2.13 eV."], "structure": {"origin_choice": 2, "cell": {"a": 7.724, "b": 10.882, "c": 23.079}, "sites": [["Sc", "16g", 0.125, 0.125, 0.042], ["Sc", "16g", 0.125, 0.125, 0.3762], ["Se", "16e", 0.3703, 0.125, 0.125], ["Se", "32h", 0.1199, 0.3722, 0.2066]], "relaxed_in": "r²SCAN", "starting_structure": "a calculated one from the Materials Project"}, "ground_state": {"method": "r²SCAN", "program": "dft", "energy_above_hull_meV_per_atom": 0, "band_gap_eV": 0.98, "magnetic_order": "none"}, "run_times": {"this_property": ["HSE06 single point (20 atoms, 32 k-points): 85 s on 32 vCPUs (AMD EPYC).", "r²SCAN+SOC single point with band energies (20 atoms, 32 k-points, with a search for the band edges): 18 min on 16 vCPUs (AMD EPYC).", "HSE06 single point with band energies (20 atoms, 9 k-points, bands at 1 k-point): 77 s on 16 vCPUs (AMD EPYC).", "HSE06+SOC single point with band energies (20 atoms, 9 k-points, bands at 1 k-point): 4.9 min on 32 vCPUs (AMD EPYC).", "Together these used 8.4 vCPU-hours."]}}